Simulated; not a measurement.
{"molecule": "GaHCl", "what": "The cross section and rate for the ionisation of chlorohydridogallium by electrons, with its polarisability, in the gas", "formula": "HClGa", "about": "Each species is calculated as one molecule in vacuum, in its lowest form found. Molecules are chosen to fill series, and some have never been made.", "series": ["The ions of MHCl, in the gas", "The ions of GaClX, in the gas", "The ions of GaHX, in the gas", "The ions of GaHₙCl, in the gas", "The ions of GaH₂₋ₙClₙ, in the gas", "The ions of GaHClₙ, in the gas"], "method": {"structure": "The lowest form found of the neutral, a doublet, from starts that the learned potential OrbMol-v2 proposed. It was relaxed in ωB97X-D3(BJ), in PySCF.", "cross_section": "The binary-encounter-Bethe (BEB) model of Kim and Rudd (Phys. Rev. A 50, 3954), a formula with no fitted constant, on the binding and kinetic energies of Hartree–Fock orbitals from PySCF 2.15.1. Those are in def2-TZVP. The level with the largest share (98%) of the orbital that ωB97X-D3(BJ)'s ion lacks is moved to ωB97M-V's vertical ionisation energy, as is any that lies above that, and the others keep Hartree–Fock's energies, which are often too deep. The rates depend strongly on those levels, so they're rougher than the peak. It's the total over all the ions that a collision gives, but leaves out excitation followed by autoionisation. Orbitals of like energies are listed together. Atoms beyond Ne have that basis uncontracted, and SBKJC core potentials, after Huo and Kim (Chem. Phys. Lett. 319, 576). Ionisation from those cores is left out.", "on_G₀W₀'s_levels": "The same sum, on ωB97X-D3(BJ)'s orbitals in that basis, with their binding energies from PySCF's G₀W₀ (density-fitted, by analytic continuation), and with no level moved. Each estimates a band of the photoelectron spectrum, without spin–orbit coupling, though beyond about 20 eV a real band often breaks up into satellites. Levels that DFT puts deeper than 40 eV only keep DFT's energies, and are marked so. A level's make-up is Löwdin's, in the free atoms' orbitals. Each spin has levels of its own, which only roughly stand for the ion's multiplets.", "dipole_and_polarisability": "ωB97M-V without its VV10 term, in PySCF, with all electrons in x2c-TZVPPall and diffuse functions. The polarisability is the electronic part alone, from the dipole in small static fields."}, "checks_against_measurements": ["On 13 measured peak cross sections of main-group molecules (etchants, CO2 and halides of Si, Ga, Ge and Sn), BEB on Hartree–Fock's levels is off by a mean of 1.54 Å² (20.6%), and it misses the limits that were set beforehand (20% in values, 50% in their differences, and 85% of those with the right sign). Its mean signed error is -9.8%, and its largest is 3.71 Å². Its differences between related molecules are 38% off, and 10 of the 11 that are clearly not zero have the right sign. On those 13, BEB on G₀W₀'s levels is off by 22.7%, and misses the limits too. On 7 more (alcohols, oxides of nitrogen and C2H2), which are too few to judge, the two are off by 12.5% and 20.6%, or 16.1% and 19.5% with a rough value for SiMe4.", "The rates, and the cross sections away from the peak, aren't checked.", "On 240 measured photoelectron bands up to 20 eV, of 50 small closed-shell molecules with no metal (matched in order), G₀W₀ is off by a mean of 0.24 eV (1.6%) and at most 1.0 eV, which passes the limit of 3% that was set beforehand. On 58 measured first bands of closed shells, many with heavy atoms, G₀W₀ is off by a mean of 0.15 eV (1.3%) and at most 0.5 eV, which passes the limit of 3% that was set beforehand. Radicals' aren't checked.", "On 16 measured polarisabilities (of hydrides, halides, three metallocenes and OsO4), ωB97M-V is off by a mean of 0.31 Å³ (3.6%), which passes the limit of 6% that was set beforehand, as do its trends. It had no case like this one, so this counts as unchecked."], "vertical_ionisation_energy_eV": {"ωB97M-V": 8.63, "PBE0-D3(BJ)": 8.67, "r²SCAN-D4": 8.77, "B2GP-PLYP-D3(BJ)": 8.62, "CCSD(T)": 8.61}, "Hartree–Fock_orbitals_[binding_eV,kinetic_eV,electrons]": [[9.0, 21.3, 1, "moved to the ionisation energy"], [12.0, 24.8, 1], [12.4, 23.1, 4], [13.5, 23.4, 1], [15.4, 20.5, 1], [16.6, 19.3, 1], [28.7, 30.2, 2], [32.9, 349.1, 10], [124.1, 166.8, 6], [180.1, 88.6, 2]], "BEB_cross_section_Å²": {"10 eV": 0.165, "12 eV": 0.4, "15 eV": 1.37, "20 eV": 3.09, "30 eV": 5.13, "50 eV": 6.6, "70 eV": 6.81, "100 eV": 6.5, "200 eV": 5.12, "500 eV": 3.11, "1000 eV": 1.95}, "its_peak": {"eV": 67, "Å²": 6.81}, "BEB_rate_coefficient_for_Maxwellian_electrons_m³_per_s": {"kT = 2 eV": {"value": 2.6e-16, "with_the_methods'_highest_and_lowest_ionisation_energies": [2.5e-16, 2.7e-16]}, "kT = 3 eV": {"value": 1.9e-15, "with_the_methods'_highest_and_lowest_ionisation_energies": [1.8e-15, 1.9e-15]}, "kT = 5 eV": {"value": 1.1e-14, "with_the_methods'_highest_and_lowest_ionisation_energies": [1.1e-14, 1.1e-14]}, "kT = 10 eV": {"value": 5.3e-14, "with_the_methods'_highest_and_lowest_ionisation_energies": [5.3e-14, 5.3e-14]}}, "on_G₀W₀'s_levels": {"G₀W₀_levels_[binding_eV,kinetic_eV,electrons,make-up]": [[8.7, 23.5, 1, "39% Ga 4p, 28% Ga 4s"], [11.5, 25.8, 1, "84% Cl 3p"], [11.8, 24.2, 3, "92% Cl 3p"], [12.0, 24.6, 1, "57% Cl 3p, 20% H 1s"], [12.7, 25.4, 1, "55% Cl 3p, 24% H 1s"], [14.9, 21.3, 1, "41% Ga 4s, 33% Cl 3p"], [15.6, 20.9, 1, "46% Ga 4s, 25% Cl 3p"], [24.7, 117.5, 2, "62% Cl 3s, 28% Ga 3d"], [27.2, 256.8, 2, "74% Ga 3d, 22% Cl 3s"], [27.3, 352.4, 8, "99% Ga 3d"], [106.1, 165.7, 6, "100% Ga 3p", "DFT's"], [156.9, 87.9, 2, "100% Ga 3s", "DFT's"]], "BEB_cross_section_Å²": {"10 eV": 0.149, "12 eV": 0.421, "15 eV": 1.56, "20 eV": 3.38, "30 eV": 5.52, "50 eV": 7.04, "70 eV": 7.24, "100 eV": 6.92, "200 eV": 5.51, "500 eV": 3.4, "1000 eV": 2.14}, "its_peak": {"eV": 66, "Å²": 7.24}, "BEB_rate_coefficient_for_Maxwellian_electrons_m³_per_s": {"kT = 2 eV": 2.8e-16, "kT = 3 eV": 2.1e-15, "kT = 5 eV": 1.2e-14, "kT = 10 eV": 5.7e-14}, "agreement": "Its first level, at 8.68 eV, is 1% above ωB97M-V's vertical ionisation energy. Its peak is 6% above that on Hartree–Fock's levels, and its rate at kT = 3 eV is 9% above theirs."}, "in_ωB97M-V": {"dipole_moment_D": 2.1, "mean_polarisability_Å³": 7.33}, "atoms_in_ωB97X-D3(BJ)_Å": "Ga 0.000 0.000 0.000; H 0.785 0.331 -1.348; Cl 1.000 -1.347 1.365", "run_times": ["ωB97X-D3(BJ) relaxations of a neutral species, with its vibrations, and its single points in four functionals and with spin–orbit coupling, and its ions at that structure, its Hartree–Fock orbitals and its dipole in small fields, in PySCF (3 atoms): 74 s on 4 vCPUs (AMD EPYC).", "ωB97X-D3(BJ) single points of a neutral and its cation, with the neutral's Hartree–Fock orbitals and G0W0 levels, in PySCF (3 atoms): 26 s on 4 vCPUs (AMD EPYC)."]}